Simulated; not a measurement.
{"formula": "Y2IrAl8", "space_group": "P4/mmm", "property": "orbital make-up of the electronic states", "method": {"name": "r²SCAN, with Löwdin's projections of the states", "program": "our DFT code", "known_error": "In our tests on 61 crystals, our DFT code and VASP agreed within 0.05 eV on a centre and 1 point on a share nine times in ten, but another choice of orbitals often changes a share by 10 to 60% of itself, and typically moves a centre by 0.1 eV, or by 0.3 for an early metal's d and 0.7 for a metal's p."}, "notes": ["Our DFT code projects the states on free atoms' orbitals, made orthogonal by Löwdin's method, and our own script averages over energy, so counts and shares are approximate.", "A shell's centre is the mean energy of the middle 80% of its filled states, over all its element's atoms, and its marks are the means around their 10% and 90% points. Its count includes its share of the bonds, so a formally empty shell has one too.", "Energies are from the Fermi level, and states are counted down to −12 eV, or −17 for Y 4d and Al 3p. A shell may have gaps between its marks, so its centre is a mean and needn't be a level. Weight in a distant band can pull a mark far out, and the centre too.", "Densities of states are of both spins, and are converged to about 5%, except beside narrow peaks and in dips. Those at the Fermi level are averaged over about 0.1 eV, so beside a steep edge they take in its tail.", "The rest of the states lies in shells that aren't named, such as most elements' outer s, or in no orbital, as between the atoms. Most metals' empty p shells aren't projected on, so their neighbours' counts and shares take in part of that weight.", "The d shell of Y is wide enough to take in part of the neighbours' states, so its weight in the filled states and at the Fermi level can be too high.", "These states are calculated without spin–orbit coupling, which would split Ir 5d."], "values": {"filled_shells": {"Y 4d": {"electrons_per_atom": 2.7, "centre_eV": -2.58, "lower_mark_eV": -5.9, "upper_mark_eV": -0.6}, "Ir 5d": {"electrons_per_atom": 8.2, "centre_eV": -3.78, "lower_mark_eV": -5.6, "upper_mark_eV": -1.8}, "Al 3p": {"electrons_per_atom": 2.0, "centre_eV": -3.46, "lower_mark_eV": -7.3, "upper_mark_eV": -1.0}}, "states_at_the_fermi_level_per_eV_per_atom": 0.26, "mean_states_per_eV_per_atom_in_ranges_from_the_fermi_level": {"−1.5 to 0 eV": 0.34, "−0.3 to 0 eV": 0.26, "0 to 0.3 eV": 0.3, "0 to 1.5 eV": 0.35}, "shares_at_the_fermi_level_percent": {"Al 3p": 52, "Y 4d": 28, "Ir 5d": 8, "the rest": 12}, "states_at_the_fermi_level_per_eV_per_atom_of_its_element": {"Y 4d": 0.4, "Ir 5d": 0.23, "Al 3p": 0.19}}, "structure": {"cell": {"a": 4.267, "c": 11.155}, "sites": [["Y", "2g", 0, 0, 0.3091], ["Ir", "1a", 0, 0, 0], ["Al", "2e", 0, 0.5, 0.5], ["Al", "2h", 0.5, 0.5, 0.3058], ["Al", "4i", 0, 0.5, 0.1205]], "relaxed_in": "r²SCAN", "starting_structure": "a calculated one from the Open Quantum Materials Database"}, "ground_state": {"method": "r²SCAN", "program": "our DFT code", "energy_above_hull_meV_per_atom": 25, "magnetic_order": "none"}, "notes_on_the_results": {"notes": ["Within 1.5 eV of the Fermi level the density of states, per eV and atom and averaged over about 0.1 eV, is highest (0.51) at +1.35 eV. Within 1.5 eV of the Fermi level it is lowest (0.24) at −0.35 eV."]}, "run_times": {"this_property": ["Our DFT code, r²SCAN single point with density of states (11 atoms, 256 k-points, 1,350-point k-mesh for the density of states): 15 s on 16 vCPUs (AMD EPYC)."]}}